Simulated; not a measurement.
{"formula": "LiPaSe3", "space_group": "C2/c", "property": "relaxed structure and formation energy", "method": {"name": "r²SCAN+rVV10", "program": "dft", "known_error": "On compounds of Pa to Cm in our tests, with or without rVV10, it missed over 50 measured formation enthalpies by 0.07 to 0.08 eV per atom and 147 volumes by 2.2% on average. Its competing phases and elements may have used any of our builds. Put on one zero, their energies agreed within 0.13 meV per atom in nine of ten, but about one magnetic run in fifty ended in another state."}, "notes": ["A learned potential took the relaxation's first steps, and DFT finished it. No distortion of lower symmetry was looked for, except any that an order of spins or orbitals brings, so the crystal may be unstable against one.", "The values with spin–orbit coupling rest on a further run, with no atom moved. All the others leave it out. With Pa to Cm we haven't tested the coupling's effect on the formation energy against measurement, and it can differ much between functionals and between programs.", "The hull is built from a list of measured and predicted phases of these elements, in the same method. Most of those were relaxed by a learned potential and then loosely by DFT, which in a few left the potential's cell as it was.", "In our tests the cohesive energies of Th to Cm missed by up to 1 eV per atom.", "A label such as Li1 counts that element's sites, in the structure's order.", "The formation energy is relative to bcc Li, tetragonal Pa and trigonal Se.", "Our list of phases has no other structure of this formula, so none was compared.", "Few compounds of Pa have been made, so a missing competing phase is likelier than usual.", "Protactinium has no stable isotope, so this crystal is radioactive.", "The gap in r²SCAN+rVV10 is typically 20 to 30% too narrow, by our tests.", "With spin–orbit coupling a gap in r²SCAN+rVV10 is usually too narrow, so it needn't be nearer the real one than the gap without."], "structure": {"cell": {"a": 12.613, "b": 12.231, "c": 7.159, "beta": 99.63}, "sites": [["Li", "4e", 0, 0.0909, 0.25], ["Li", "4e", 0, 0.7457, 0.25], ["Pa", "8f", 0.2443, 0.4183, 0.0048], ["Se", "8f", 0.1215, 0.2453, 0.0964], ["Se", "8f", 0.1278, 0.0726, 0.6373], ["Se", "8f", 0.1278, 0.424, 0.6467]], "relaxed_in": "r²SCAN+rVV10", "before_relaxation": {"source": "a calculated one from the Open Quantum Materials Database", "space_group": "C2/c", "cell": {"a": 12.734, "b": 12.331, "c": 7.244, "beta": 99.1}, "sites": [["Li", "4e", 0, 0.0898, 0.25], ["Li", "4e", 0, 0.741, 0.25], ["Pa", "8f", 0.2469, 0.4183, 0.0094], ["Se", "8f", 0.1207, 0.2456, 0.0909], ["Se", "8f", 0.1268, 0.0715, 0.6365], ["Se", "8f", 0.1299, 0.4275, 0.6567]]}}, "values": {"formation_energy_eV_per_atom": -1.468, "energy_above_hull_meV_per_atom": 33, "cohesive_energy_eV_per_atom": 4.79, "band_gap_eV": 1.67, "gap_is_direct": false, "least_direct_gap_eV": 1.69, "density_g_per_cm3": 5.79, "volume_Å3_per_atom": 27.22, "magnetic_order": "none", "formation_energy_with_spin_orbit_eV_per_atom": -1.485, "band_gap_with_spin_orbit_eV": 1.51, "least_direct_gap_with_spin_orbit_eV": 1.52, "dimensions_of_bonding": 3, "is_polar": false, "nearest_neighbours_Å": {"Li–Se": 2.69, "Pa–Se": 2.72}, "neighbours": {"Li1": "6 Se (4 at 2.77 and 2 at 2.97 Å) [LiSe₆ octahedron, angles 86 to 100°]", "Li2": "6 Se (2 at 2.69, 2 at 2.80 and 2 at 2.94 Å) [LiSe₆ octahedron, angles 82 to 97°]", "Pa": "6 Se at 2.72 to 2.79 Å [PaSe₆ octahedron, angles 84 to 95°]", "Se1": "2 Li at 2.69 and 2.77 Å and 2 Pa at 2.77 and 2.79 Å", "Se2": "3 Li (1 at 2.77, 1 at 2.94 and 1 at 2.97 Å) and 2 Pa at 2.78 and 2.79 Å", "Se3": "2 Pa at 2.72 and 2.73 Å and 1 Li at 2.80 Å"}, "shortest_distances_of_other_pairs_Å": {"Li–Pa": 3.87}, "lowest_mixture_of_other_formulas": [{"formula": "Li3PaSe4", "space_group": "P2/c", "share_of_atoms": 0.533, "formation_energy_eV_per_atom": -1.506, "structure_is_from": "Alexandria"}, {"formula": "Pa2Se5", "space_group": "C2/c", "share_of_atoms": 0.467, "formation_energy_eV_per_atom": -1.496, "structure_is_from": "Alexandria"}], "energy_above_that_mixture_meV_per_atom": 33}, "notes_on_the_results": {"notes": ["Through its 6 Se, Li1 shares edges with 5 Li and 4 Pa, and corners with 4 Pa. Through its 6 Se, Li2 shares edges with 3 Li and 4 Pa, and corners with 4 Pa. Through its 6 Se, Pa shares edges with 4 Li and 3 Pa, and corners with 4 Li.", "The relaxed crystal is itself among the listed phases, one from OQMD.", "No moments survive from a start with parallel spins.", "The band gap is indirect, from a point near k = (0.33, 0, 0.12) to the zone-boundary point k = (1, 0, 0). The least direct gap lies at a point near k = (0.33, 0, 0.12). Here k is in the reciprocal axes of the conventional cell."]}, "run_times": {"relaxation_and_ground_state": ["The learned potential PET-MAD, first guess at the structure, which DFT may not use (20 atoms): 11 s on 4 vCPUs (AMD EPYC).", "r²SCAN+rVV10 single point, 2 runs (20 atoms): 18 s (24 k-points, spin-polarised) and 25 s (72 k-points) on 16 vCPUs (Intel Xeon).", "r²SCAN+rVV10 single point (20 atoms, 12 k-points): 10 s on 4 vCPUs (Intel Xeon).", "r²SCAN+rVV10 relaxation (20 atoms, 24 k-points, 7 steps): 16 s on 16 vCPUs (Intel Xeon).", "r²SCAN+rVV10 single point with band energies, 2 runs (20 atoms, 24 k-points): 25 s (bands at 57 k-points) and 28 s (bands at 40 k-points) on 16 vCPUs (Intel Xeon).", "r²SCAN+rVV10+SOC single point with band energies, 2 runs (20 atoms, 12 k-points): 28 s (bands at 11 k-points) and 28 s (with a search for the band edges over many further k-points) on 16 vCPUs (Intel Xeon).", "Together these used 46 vCPU-minutes."]}}